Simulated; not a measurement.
{"formula": "Ca2AgCoF8", "space_group": "Cmmm", "property": "relaxed structure and formation energy", "method": {"name": "r²SCAN+U (U = 2.3 eV on Co)", "program": "dft", "known_error": "On oxides and halides with a U in our tests, it missed measured formation enthalpies by 0.03 eV per atom and volumes by 1% on average. Its competing phases and elements may have used any of our builds. Put on one zero, their energies agreed within 0.13 meV per atom in nine of ten, but about one magnetic run in fifty ended in another state."}, "notes": ["A learned potential took the relaxation's first steps, and DFT finished it. No distortion of lower symmetry was looked for, except any that an order of spins or orbitals brings, so the crystal may be unstable against one.", "The hull is built from a list of measured and predicted phases of these elements, in the same method. Most of those were relaxed by a learned potential and then loosely by DFT, which in a few left the potential's cell as it was.", "The energies of the metals with a U, and of O₂, F₂ and Cl₂, each have a shift that is fitted to measured formation enthalpies.", "In our tests on fluorides of Cr and Co, the method favoured the metal's higher valence by about 0.2 eV per metal atom, which bears on the energy above the hull.", "A label such as F1 counts that element's sites, in the structure's order.", "The formation energy is relative to fcc Ag, fcc Ca, Co's fitted energy and F₂'s fitted energy.", "Our list of phases has no other structure of this formula, so none was compared.", "r²SCAN+U can choose the wrong magnetic order, or give one to a crystal that really has none."], "caution": "Some of these results are doubtful; see the notes after them.", "values": {"formation_energy_eV_per_atom": -3.004, "energy_above_hull_meV_per_atom": 58, "band_gap_eV": 0.0, "states_at_fermi_level_per_eV_per_atom": 0.14, "unenhanced_sommerfeld_coefficient_mJ_per_K2_per_mol_of_atoms": 0.33, "density_g_per_cm3": 3.81, "volume_Å3_per_atom": 14.49, "magnetic_order": "ferromagnetic", "kind_of_order_is_decided_in_this_method": false, "net_moment_μB_per_formula_unit": 4.0, "dimensions_of_bonding": 3, "is_polar": false, "nearest_neighbours_Å": {"Co–F": 1.97, "Ag–F": 2.14, "Ca–F": 2.24}, "neighbours": {"Ag": "6 F (2 at 2.14 and 4 at 2.45 Å, the nearest two 180° apart)", "Ca": "6 F (2 at 2.24 and 4 at 2.26 Å) [CaF₆ octahedron, angles 73 to 103°]", "Co": "6 F (4 at 1.97 and 2 at 2.00 Å) [CoF₆ octahedron, angles 84 to 96°]", "F1": "1 Ag at 2.14 Å and 2 Ca at 2.26 Å", "F2": "1 Co at 2.00 Å and 2 Ca at 2.26 Å", "F3": "1 Co at 1.97 Å, 1 Ca at 2.24 Å and 1 Ag at 2.45 Å"}, "shortest_distances_of_other_pairs_Å": {"Ca–Ca": 3.43, "Ag–Co": 3.54, "Ca–Co": 3.87, "Ag–Ca": 3.92}, "lowest_mixture_of_other_formulas": [{"formula": "CaAgF4", "space_group": "I4/mcm", "share_of_atoms": 0.5, "formation_energy_eV_per_atom": -2.812, "structure_is_by_analogy": true}, {"formula": "CaF2", "space_group": "Fm-3m", "share_of_atoms": 0.25, "formation_energy_eV_per_atom": -4.259, "structure_is_from": "the Materials Project"}, {"formula": "CoF2", "space_group": "P4_2/mnm", "share_of_atoms": 0.25, "formation_energy_eV_per_atom": -2.363, "structure_is_from": "the Materials Project"}], "energy_above_that_mixture_meV_per_atom": 58}, "structure": {"cell": {"a": 6.942, "b": 7.083, "c": 7.07}, "sites": [["Ag", "2a", 0, 0, 0], ["Ca", "4l", 0, 0.5, 0.2572], ["Co", "2d", 0, 0, 0.5], ["F", "4g", 0.3076, 0, 0], ["F", "4h", 0.2882, 0, 0.5], ["F", "8n", 0, 0.1851, 0.2925]], "relaxed_in": "r²SCAN+U (U = 2.3 eV on Co)", "before_relaxation": {"source": "a calculated one from the Alexandria database", "space_group": "Cmmm", "cell": {"a": 7.043, "b": 7.182, "c": 7.166}, "sites": [["Ag", "2a", 0, 0, 0], ["Ca", "4l", 0, 0.5, 0.2574], ["Co", "2d", 0, 0, 0.5], ["F", "4g", 0.3104, 0, 0], ["F", "4h", 0.2866, 0, 0.5], ["F", "8n", 0, 0.1858, 0.299]]}}, "notes_on_the_results": {"notes": ["The states at the Fermi level are averaged over about 0.1 eV. Its bands overlap so little that this average may be what gives it most of them, so they and the Sommerfeld coefficient are only rough.", "Through its 6 F, Ag shares edges with 2 Co, and corners with 8 Ca. Through its 6 F, Ca shares edges with 2 Ca, and corners with 4 Ag and 4 Co. Through its 6 F, Co shares edges with 2 Ag, and corners with 8 Ca.", "The magnetic order is undecided, since the lowest states are too close to rank with confidence.", "Occupations of the d shells' natural orbitals, out of 1 for each spin, with U = 2.3 eV on Co: Co, majority 1.00 × 4, 0.99 and minority 1.00, 0.59, 0.16, 0.12, 0.05.", "The electrons with a U may settle in several states, and this is the lowest that a search found in this cell.", "It has no gap, as the valence and conduction bands overlap, by at least 0.04 eV.", "The crystal comes out as a metal with its U, which suits insulators: a U favours moments, and an order of charges or orbitals that would open a gap can be missed."]}, "run_times": {"relaxation_and_ground_state": ["The learned potential PET-OMat, first guess at the structure, which DFT may not use (12 atoms): 14 s on 4 vCPUs (AMD EPYC).", "r²SCAN+U single point, 13 runs: from 9 s (12 atoms, 108 k-points, light settings) to 35 s (24 atoms, 50 k-points, spin-polarised, light settings) on 4 vCPUs (AMD EPYC), summing to 3.8 min.", "r²SCAN+U single point, 7 runs (spin-polarised): from 12 s (24 atoms, 54 k-points, light settings) to 41 s (24 atoms, 250 k-points) on 16 vCPUs (AMD EPYC), summing to 2.9 min.", "r²SCAN+U search for the lowest filling of the orbitals, 2 runs (12 atoms, 16 k-points, spin-polarised, light settings): 13 s to 3.6 min each on 4 vCPUs (AMD EPYC).", "r²SCAN+U relaxation, 2 runs (12 atoms, 216 k-points): 14 s (7 steps) and 39 s (spin-polarised, 9 steps) on 16 vCPUs (AMD EPYC).", "r²SCAN+U single point (12 atoms, 108 k-points, spin-polarised, light settings): 30 s on 4 vCPUs (AMD EPYC).", "r²SCAN+U single point, 2 runs (24 atoms, spin-polarised, light settings): 16 s (64 k-points) and 18 s (54 k-points) on 16 vCPUs (AMD EPYC).", "r²SCAN+U single point with band energies, 5 runs (12 atoms, 500 k-points, spin-polarised): from 18 s (bands at 46 k-points) to 33 s (bands at 363 k-points) on 16 vCPUs (AMD EPYC), summing to 2.3 min.", "Together these used 2.3 vCPU-hours."]}}